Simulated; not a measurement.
{"step": "Ru(EtCp)(dmpd)* → Ru(cyclo[C(CHCH3)CHCHCHCH])(dmpd)* + H*", "covered_by": "NH*, 12 in the cell, or 7.5 a nm²", "abbreviations": {"dmpd": "2,4-dimethylpentadienyl, C7H11", "EtCp": "ethylcyclopentadienyl, C7H9"}, "face": "Ru(0001)", "about": "Part of a network of reactions for the thermal atomic layer deposition of Ru on itself. The slab was cut from the crystal at rev-vdW-DF2's lattice (a = 2.711, c = 4.276 Å), and is 6.4 Å thick, with its lowest 50% of atoms held. In rev-vdW-DF2's tests of this slab with Cl, CO and an adatom, a finer k-mesh than the energies' moved an energy of adsorption by up to 0.01 eV (0.5%), a wider cell (where the site was the same) by 0.01 eV (0.6%), and more held layers by 0.07 eV (3.3%), where the percentages are of those energies' mean size.", "method": "Plane-wave PAW DFT in our DFT code. rev-vdW-DF2 made the structures and vibrations, from starts that learned potentials proposed, and r²SCAN+rVV10, optB88-vdW and RPBE are single points on those structures. optB88-vdW is close kin to rev-vdW-DF2, so their agreement shows little. RPBE has no dispersion, so it binds large fragments too weakly, to the slab and to each other. A star marks what is adsorbed. Energies are electronic, with no zero-point energy unless they say so. PET-MAD ran with D3 dispersion. The slab is Ru100, with its lowest 50 atoms held, in a cell of 1.59 nm² by 27.5 Å, with a dipole correction. Its k-mesh is 2×2 shifted for structures and 3×3 shifted for energies, which are extrapolated from a Gaussian smearing of 0.2 eV. Each energy had a search for lower electronic states. rev-vdW-DF2's also tested for a magnet, and the other methods have spin only where it found one. In a bond or a structure the slab's atoms are marked (s) and the layer's (l), and z is from the slab's highest atom under the layer alone. Atoms count as bonded within 1.22 times the sum of their covalent radii plus 0.1 Å, and hollows of different stacking aren't told apart. Wavenumbers are with the slab held still, so by the reduced mass the stretch of a bond to one of its atoms is too low, by up to about half where that atom is much the lighter. The layer is held still too, so the stretch of a heavy atom's bond to one of its light atoms can be several times too low. The layer's copies are spectators, and whatever the equation names is added to them. Every structure has that same count, which stay whole on the slab but are arranged anew, and its energy is taken against the layer alone, as its own search arranged it, which needn't be the lowest way. What is added can squeeze the spectators into the rest of a small cell, which can cost more than on a wide face at this coverage. Only a metal atom that is added, bare or in a complex, may bond to spectators, and not if one of its ligands is their like. Any other bond to one counts as another species, and so as another step. Whether such a layer would form, or last at a process's temperature, isn't tested here. Each reactant and product is at its lowest found, in a cell of its own with the whole layer. But Ru(EtCp)(dmpd)* was sought by landing the free molecule, so a lower form may lie behind a barrier. A path may pass through such a form, and the values still count from the given one.", "the_layer_alone_in_rev-vdW-DF2": {"copies_by_their_bonds": {"N to 3 Ru": 12}}, "search": "The learned potential PET-MAD began 18 scans and 40 guesses with the bonds half made, tried tops in 64 further arrangements of the spectators, and refined the lowest. DFT tried 3 of its lowest paths, and a lower one may exist. Moves between sites, of the spectators too, are taken to be faster than the step.", "known_errors": ["Against 15 barriers of small molecules on Ru, Rh, Ir and NiAl, derived from measurements (three are those of functionals that match molecular beams, one of them RPBE), the mean absolute error was 0.41 eV (46% of the mean size) in rev-vdW-DF2, 0.50 (55%) in r²SCAN+rVV10, 0.35 (39%) in optB88-vdW and 0.16 (18%) in RPBE. On average rev-vdW-DF2 put the 7 from the gas 0.56 eV (77%) too low, the 5 splittings on the surface 0.29 eV (31%) too low and the 3 recombinations 0.28 eV (22%) too high. In rev-vdW-DF2, 29 differences between them of over 0.2 eV (0.87 on average) were 58% off, and 86% had the right sign. So rev-vdW-DF2 missed our pass mark (0.2 eV and 25%, with differences under 50% off and 85% right in sign). RPBE met it. Trends between faces are barely tested. No measured case had a halogen, a precursor or a large ligand, or was on Mo or a silicide.", "In all 26 whole reactions that were checked against tabulated enthalpies (of metal halides, carbonyls and RuO₄), all four methods put the way from the gaseous precursor to the film too far uphill, by a mean 1.6 to 1.9 eV a molecule (47% to 57% of the mean size). Their spread doesn't show this error, and how it's shared among the steps is unknown.", "That check is of clean faces. Among spectators only two values were checked, water's binding among O on Ru and CO's barrier to burning among O on Rh (with 0.44 of a layer, against the measured 0.5), and the mean absolute error was 0.18 eV (20% of the mean size) in rev-vdW-DF2, 0.33 (37%) in r²SCAN+rVV10, 0.18 (21%) in optB88-vdW and 0.27 (30%) in RPBE. These are too few for a pass.", "A lower arrangement may exist. A fragment that is no step's reactant has seldom had such a start.", "Of 161 random states and tops on covered faces, a search twice as long from another seed found one lower by over 0.1 eV for 29 (18%), by 1.12 eV at most, and only a higher one for 25. It found one for 1 of the 2 that had none.", "In 14 random cases with no spin in the narrower cells, VASP's r²SCAN+rVV10 gave the saddles' heights over their two ends within 0.008 eV of this program's on average (1.0% of their mean size), and 0.04 eV at worst."], "outcome": "The top is a saddle that was converged on DFT's forces, with a negative curvature along its mode. DFT relaxations from its two sides gave the structures before and after it. Those could stop at 0.05 eV/Å, so either may be a shelf and no true minimum.", "top_above_the_reactants_eV": {"covered": {"rev-vdW-DF2": 0.85, "r²SCAN+rVV10": 0.79, "optB88-vdW": 0.98, "RPBE": 1.6, "range": "0.81 eV, 77% of their mean size (0.19 eV without RPBE)"}, "clean": {"rev-vdW-DF2": 0.31, "r²SCAN+rVV10": 0.33, "optB88-vdW": 0.43, "RPBE": 0.55}}, "top_above_the_free_molecule_eV": {"covered": {"rev-vdW-DF2": 0.02, "r²SCAN+rVV10": -0.32, "optB88-vdW": -0.09, "RPBE": 2.2, "range": "2.52 eV, 383% of their mean size (0.34 eV without RPBE)", "signs": "differ, but only by RPBE's"}, "clean": {"rev-vdW-DF2": -1.19, "r²SCAN+rVV10": -1.6, "optB88-vdW": -1.06, "RPBE": 1.18}}, "rise_of_the_top_from_the_clean_face_eV": {"rev-vdW-DF2": 1.21, "r²SCAN+rVV10": 1.27, "optB88-vdW": 0.97, "RPBE": 1.02, "range": "0.30 eV, 27% of their mean size (0.30 eV without RPBE)", "signs": "agree"}, "rates": {"about": "By transition-state theory, at kT/h over the highest in free energy of the top and the two sides, with no tunnelling, diffusion or count of equivalent paths. Where two fragments meet, a constant is per site, and is to be multiplied by both coverages. The adsorbate's atoms vibrate harmonically on a rigid slab, with imaginary modes and those under 50 cm⁻¹ raised to that, which understates the entropy of what is loosely bound. They leave out the layer's own vibrations and the entropy of its arrangements. The products apart have no energy here, so no rise to them is counted.", "°C": [200, 300, 400], "forward": {"rev-vdW-DF2_zero_point_change_to_the_top_eV": -0.18, "rev-vdW-DF2_prefactor_over_the_top_at_300_°C_per_s": "9.0e+11", "log10_rate_constant_per_s": {"rev-vdW-DF2": [4.8, 6.1, 7.0], "r²SCAN+rVV10": [5.4, 6.6, 7.4], "optB88-vdW": [3.4, 5.0, 6.0], "RPBE": [-3.1, -0.5, 1.4], "range": [8.5, 7.1, 6.0], "range_without_RPBE": [2.0, 1.6, 1.4]}}, "from_the_gas": {"about": "Of an ideal gas that is trapped at every collision, and then either leaves or takes this step, on 15 sites a nm². It assumes a free way to where the path begins, which may be a ready hole in the layer, so the real chance may be orders of magnitude lower.", "collisions_per_site_and_s_at_10_Pa": [4700.0, 4300.0, 4000.0], "log10_chance_per_collision_if_the_way_in_is_free": {"rev-vdW-DF2": [-4.7, -4.8, -4.8], "r²SCAN+rVV10": [-1.0, -1.8, -2.2], "optB88-vdW": [-3.5, -3.8, -4.0], "RPBE": [-27.9, -23.9, -21.1], "range": [26.9, 22.1, 18.9], "range_without_RPBE": [3.7, 3.0, 2.6]}}}, "in_rev-vdW-DF2": {"apart": {"Ru(EtCp)(dmpd)*": "no bond to the slab"}, "along_the_path": {"before": {"eV_against_the_top_on_the_structures_mesh": -0.88, "parting_C24–H26_Å": 1.11, "bonded": "no bond to the slab"}, "top": {"eV_against_the_top_on_the_structures_mesh": 0.0, "parting_C24–H26_Å": 1.65, "bonded": "C to 1 Ru; H to 1 Ru"}, "after": {"eV_against_the_top_on_the_structures_mesh": -0.42, "parting_C24–H26_Å": 2.46, "bonded": "C to 1 Ru; H to 3 Ru"}}, "at_the_top": {"bonds_to_the_slab_Å": {"C24–Ru(s)": [2.47], "H26–Ru(s)": [1.76]}, "own_bonds_Å": {"Ru1–C2": 2.16, "Ru1–C5": 2.16, "C2–C5": 1.44, "C5–C6": 1.51, "Ru1–C10": 2.2, "C5–C10": 1.43, "Ru1–C12": 2.16, "C10–C12": 1.44, "Ru1–C13": 2.17, "C12–C13": 1.44, "C12–C16": 1.51, "C20–C24": 1.51, "Ru1–C27": 2.27, "C24–C27": 1.47, "Ru1–C28": 2.26, "C27–C28": 1.44, "Ru1–C30": 2.2, "C28–C30": 1.43, "Ru1–C32": 2.17, "C30–C32": 1.44, "Ru1–C34": 2.19, "C27–C34": 1.44, "C32–C34": 1.44}, "bader_charge_e": -0.27, "bader_charges_e": {"Ru1": 0.68, "C2": -0.12, "C5": -0.07, "C6": 0.03, "C10": -0.11, "C12": -0.07, "C13": -0.12, "C16": 0.04, "C20": 0.03, "C24": -0.1, "C27": -0.06, "C28": -0.12, "C30": -0.13, "C32": -0.12, "C34": -0.17}, "work_function_eV": {"the_layer_alone": 3.21, "with_it": 3.3}, "wavenumbers_cm-1": "932i 27 38 46 53 57 81 109 125 149 178 187 198 218 224 234 246 295 303 323 350 368 383 409 422 434 435 452 470 513 530 540 571 602 612 657 762 785 788 795 814 834 847 851 853 865 891 894 900 941 961 970 977 992 1001 1015 1017 1022 1026 1040 1043 1068 1174 1175 1213 1264 1273 1328 1336 1339 1344 1352 1356 1364 1374 1416 1423 1425 1432 1441 1443 1445 1455 1465 1473 1501 2900 2905 2926 2930 2947 2961 2962 2985 2990 2998 3011 3015 3032 3059 3079 3095 3110 3129 3134", "to_the_nearest_spectators_Å": ["H22–H(l) 2.01", "H4–H(l) 2.04", "H21–H(l) 2.11"], "structure_Å": "Ru1 0.00 0.00 4.76; C2 0.82 -2.00 4.84; H3 1.51 -2.16 5.67; H4 1.17 -2.43 3.90; C5 -0.61 -2.06 5.04; C6 -1.49 -2.82 4.08; H7 -1.57 -3.87 4.40; H8 -1.07 -2.80 3.06; H9 -2.51 -2.40 4.04; C10 -1.23 -1.27 6.06; H11 -2.33 -1.30 6.09; C12 -0.62 -0.23 6.83; C13 0.80 -0.01 6.78; H14 1.51 -0.82 6.94; H15 1.14 0.94 7.21; C16 -1.52 0.73 7.57; H17 -1.63 0.40 8.62; H18 -2.52 0.79 7.12; H19 -1.08 1.74 7.59; C20 -3.55 0.73 3.31; H21 -3.71 1.82 3.37; H22 -4.48 0.27 2.94; H23 -3.37 0.37 4.34; C24 -2.37 0.38 2.43; H25 -2.33 -0.70 2.22; H26 -2.45 1.52 1.24; C27 -1.09 0.86 2.97; C28 -0.90 1.90 3.94; H29 -1.69 2.48 4.43; C30 0.50 2.06 4.18; H31 0.95 2.77 4.87; C32 1.21 1.12 3.35; H33 2.29 1.05 3.23; C34 0.21 0.38 2.62; H35 0.41 -0.48 1.97; Ru(s) -2.64 0.32 -0.03; H(l) -5.54 -1.25 2.19; H(l) 1.28 -3.59 2.22; H(l) -5.51 2.01 2.28"}}, "notes": ["Ru(EtCp)(dmpd)* is bound differently on the clean face (C to 1 Ru (×2)), so the two faces' values are of unlike states.", "In RPBE the reactant lies above the free molecule at this structure, so barriers and rates from that state mean little there."], "doubts": ["The barrier to getting through the layer from the gas has no estimate here, and may be what limits this step."], "run_times": ["a search for a fragment's layers with the learned potential PET-MAD (162 atoms): 2,599 s on 16 vCPUs (AMD EPYC).", "anneals by molecular dynamics, and relaxations with a learned potential, and not DFT (124 atoms): 93 s on one shared H100.", "relaxations with a learned potential, and not DFT (124 atoms): 1 s on one shared H100.", "rev-vdW-DF2 relaxation of a slab in our DFT code, 4 runs (124 atoms): 105 to 121 s each on 16 vCPUs (AMD EPYC).", "rev-vdW-DF2 single point on a slab in our DFT code, with a search for lower electronic states, 3 runs (124 atoms): 66 to 900 s each on 16 vCPUs (AMD EPYC).", "a search for a fragment's poses with the learned potential PET-MAD (135 atoms): 786 s on 16 vCPUs (AMD EPYC).", "a search for a step's saddles with the learned potential PET-MAD, 2 runs (135 to 159 atoms): 1,796 to 2,414 s each on 16 vCPUs (AMD EPYC).", "a search for a fragment's poses among spectators with the learned potential PET-MAD (159 atoms): 712 s on 16 vCPUs (AMD EPYC).", "rev-vdW-DF2 search for a saddle and its ends in our DFT code, with the learned potential PET-MAD choosing the steps (159 atoms): 11,452 s on 16 vCPUs (Intel Xeon).", "r²SCAN+rVV10 single point on a slab in our DFT code, with a search for lower electronic states, 2 runs (124 to 159 atoms): 358 to 1,294 s each on 16 vCPUs (AMD EPYC, Intel Xeon).", "optB88-vdW single point on a slab in our DFT code, with a search for lower electronic states, 2 runs (124 to 159 atoms): 111 to 178 s each on 16 vCPUs (AMD EPYC).", "RPBE single point on a slab in our DFT code, with a search for lower electronic states, 2 runs (124 to 159 atoms): 78 to 417 s each on 16 vCPUs (AMD EPYC, Intel Xeon).", "a run of our DFT code that needed more memory (159 atoms): 456 s on 16 vCPUs (AMD EPYC).", "rev-vdW-DF2 single point on a slab in our DFT code, with a search for lower electronic states (159 atoms): 1,680 s on 32 vCPUs (Intel Xeon).", "rev-vdW-DF2 force constants of an adsorbate by finite differences in our DFT code, 6 runs (159 atoms): 1,779 to 5,535 s each on 16 vCPUs (AMD EPYC, Intel Xeon)."]}